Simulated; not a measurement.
{"material": "amorphous Ge₁₈Se₂₉Te₂₇S₂₆", "family": "selector and phase-change alloys", "design": {"base": "Se", "second": "Ge", "second_percent": 18, "third": "S", "third_percent": 26, "fourth": "Te", "fourth_percent": 27}, "nominal_atomic_percent": {"Ge": 18.0, "S": 26.0, "Se": 29.0, "Te": 27.0}, "method": "One cell of this glass, which learned potentials quenched from the melt and DFT then relaxed. One cell's values scatter about the glass's. The melts were cooled under a load, which was chosen to bring six trial glasses near their measured densities. So fast a quench leaves more disorder than a real glass has, and the composition may really crystallise or unmix. VASP then calculated the cells in r²SCAN+rVV10 at one k-point, without spin. A learned potential proposes how the ions follow a strain or a field, and directions in which it slides are pinned. That can leave one cell's modulus a fifth too high. The moduli are Voigt's averages, an upper bound. Neighbours are counted within 0.4 Å of the sum of their covalent radii but not across four-membered rings, and their means are over the atoms. The mean bond length averages each kind of bond's median. The formation energy is from the elements' crystals and molecules, with no correction. The electrons' responses are plain r²SCAN's. The spectrum is of independent electrons on a finer mesh, with the empty bands raised by HSE06's shift. Tauc's line is fitted where α is 100,000 to 400,000 per cm. The index is at 1550 nm, from that spectrum alone. The index leaves out the defects' absorption, below the Tauc gap or under 0.25 eV in r²SCAN. A nearly gapless cell's index can be a fifth from the others'.", "check_against_measurements": {"summary": "Against measurements on chalcogenide films and glasses, this method's mean error, and its root-mean-square error in a change, were: density 3% low and 4% (32 cases, and 1 with no value); Young's modulus 14% low and 20% (32 cases); index 7% high and 11% (18 cases); dielectric constant κ 4% high and 24% (8 cases, and 2 with no value); Tauc gap 22% low and 29% (27 cases). Over amorphous materials of all sorts, they were 1% high and 2% for 50 bond lengths, and 1% high and 13% for 53 coordination numbers. Between like materials the Tauc gap did no better than predicting no change. There were too few cases to judge dielectric constant κ. No formation energy or thermal conductivity was compared.", "properties": {"density": {"bar": "met", "least_change_taken_as_resolved": "10%"}, "Young's modulus": {"bar": "missed, with an error in a change of 20%, against a bar of 13% and 44% for predicting no change", "least_change_taken_as_resolved": "22%"}, "refractive index": {"bar": "missed, with an error in a change of 11%, against a bar of 3.5% and 22% for predicting no change", "least_change_taken_as_resolved": "13%"}, "mean bond length": {"bar": "missed, with an error in a change of 2.7% among films, against a bar of 2% and 22% for predicting no change", "least_change_taken_as_resolved": "4%"}, "mean coordination number": {"bar": "missed, with an error in a change of 13% (15% among films), against a bar of 10% and 69% for predicting no change", "least_change_taken_as_resolved": "17%"}}, "failed": {"Tauc gap, between like materials": "an error in a change of 29%, against a bar of 9% and 24% for predicting no change"}}, "atoms_in_the_cell": {"Ge": 18, "S": 26, "Se": 29, "Te": 27}, "density_g_per_cm3": 4.118, "youngs_modulus_gpa": 13.903, "mean_coordination": 2.4, "mean_bond_length_angstrom": 2.42, "formation_energy_ev_per_atom": -0.083, "static_dielectric_constant": 11.092, "refractive_index": 2.761, "tauc_gap_ev": 1.059, "bulk_modulus_gpa": 10.884, "shear_modulus_gpa": 5.401, "electronic_dielectric_constant": 7.258, "hse06_gap_between_levels_at_gamma_ev": 1.298, "failures": [], "structure_from_the_learned_potential": {"cubic_cell_side_angstrom": 14.562, "positions_angstrom": {"Ge": [[6.89, 0.763, 6.867], [12.245, 1.879, 1.085], [13.086, 12.921, 7.824], [10.016, 14.459, 7.946], [4.581, 8.276, 6.178], [6.495, 4.34, 1.154], [6.831, 1.555, 13.062], [9.381, 3.909, 1.774], [12.465, 5.563, 1.327], [9.185, 9.681, 1.679], [1.939, 2.557, 4.325], [4.751, 13.488, 5.758], [6.445, 10.702, 4.589], [11.128, 8.523, 14.122], [8.254, 2.37, 9.698], [1.648, 14.375, 8.009], [6.51, 13.134, 12.527], [2.621, 13.675, 0.434]], "S": [[9.015, 0.936, 6.245], [4.997, 5.933, 1.251], [12.15, 0.403, 7.623], [12.302, 9.351, 12.517], [11.317, 6.263, 14.087], [5.629, 6.563, 5.208], [0.261, 13.11, 9.208], [2.0, 6.382, 13.777], [6.386, 2.193, 8.498], [4.861, 12.116, 4.002], [11.023, 7.426, 5.466], [0.795, 9.57, 7.77], [8.119, 8.282, 3.095], [9.356, 0.464, 9.999], [1.637, 12.138, 1.717], [8.136, 14.335, 13.535], [14.485, 3.428, 4.067], [7.211, 12.084, 10.689], [2.397, 2.353, 6.513], [10.099, 2.197, 0.568], [9.604, 3.853, 8.668], [6.354, 13.191, 7.331], [8.345, 5.133, 0.213], [0.595, 1.618, 7.185], [6.148, 9.829, 6.611], [6.278, 9.173, 2.938]], "Se": [[5.417, 1.098, 5.067], [12.747, 0.276, 13.968], [13.768, 7.229, 2.402], [7.904, 3.305, 11.831], [3.445, 0.466, 9.368], [1.754, 1.179, 1.214], [8.835, 9.207, 13.96], [12.521, 0.969, 3.261], [2.53, 12.903, 6.337], [4.373, 9.783, 11.402], [11.601, 11.553, 9.066], [9.742, 12.1, 7.734], [8.62, 11.669, 4.49], [14.324, 1.655, 11.031], [3.902, 7.518, 8.336], [10.99, 4.981, 3.085], [2.579, 9.004, 5.102], [11.533, 9.328, 1.799], [1.991, 0.388, 3.453], [4.951, 13.691, 0.924], [1.325, 6.136, 2.79], [13.754, 12.225, 5.652], [11.037, 13.796, 2.662], [5.159, 0.404, 11.866], [8.479, 11.902, 2.161], [7.501, 3.539, 3.183], [5.394, 2.526, 0.106], [3.696, 3.983, 3.625], [13.669, 3.696, 0.459]], "Te": [[12.656, 3.313, 9.875], [0.669, 8.98, 10.257], [1.591, 2.984, 12.109], [1.239, 10.182, 0.256], [5.785, 7.121, 13.693], [13.334, 5.644, 11.454], [12.332, 4.349, 7.103], [6.758, 8.538, 11.115], [8.503, 4.603, 6.659], [12.252, 10.214, 5.316], [9.17, 7.4, 6.899], [2.844, 8.142, 2.698], [12.294, 12.664, 0.718], [14.473, 5.244, 5.766], [6.168, 6.567, 9.22], [3.257, 2.977, 9.94], [0.8, 6.259, 9.664], [10.695, 7.496, 9.278], [2.061, 13.481, 12.467], [5.271, 11.54, 14.151], [3.652, 6.274, 12.056], [3.965, 4.986, 6.013], [8.974, 6.549, 11.144], [0.035, 7.867, 13.072], [14.548, 11.689, 12.802], [4.995, 11.65, 9.836], [13.463, 8.303, 6.964]]}}, "structure_relaxed_by_dft": {"cubic_cell_side_angstrom": 14.699, "positions_angstrom": {"Ge": [[6.788, 0.563, 6.967], [12.396, 2.005, 1.046], [13.014, 12.947, 7.97], [9.911, 14.424, 8.137], [4.698, 8.18, 6.061], [6.612, 4.574, 0.835], [6.734, 1.75, 12.982], [9.502, 4.049, 1.539], [12.674, 5.63, 1.279], [9.455, 9.728, 1.859], [1.962, 2.453, 4.376], [4.701, 13.391, 5.844], [6.628, 10.694, 4.739], [11.383, 8.625, 14.38], [8.147, 2.344, 9.62], [1.569, 14.314, 7.981], [6.567, 13.385, 12.972], [2.692, 13.902, 0.616]], "S": [[8.928, 0.646, 6.345], [5.349, 6.404, 1.11], [12.049, 0.305, 7.997], [12.522, 9.547, 12.763], [11.598, 6.387, 14.136], [5.73, 6.497, 4.987], [0.15, 13.144, 9.259], [2.394, 6.915, 13.761], [6.273, 2.165, 8.434], [4.984, 12.031, 4.086], [11.047, 7.461, 5.411], [0.78, 9.641, 7.597], [8.303, 8.28, 3.171], [9.009, 0.349, 10.084], [1.999, 12.19, 1.907], [8.133, 0.134, 13.709], [14.695, 3.431, 4.02], [7.2, 11.836, 11.449], [2.316, 2.337, 6.598], [10.307, 2.381, 0.338], [9.679, 3.611, 8.537], [6.199, 13.155, 7.531], [8.519, 5.268, 14.617], [0.546, 1.454, 7.172], [6.221, 9.722, 6.708], [6.477, 9.198, 3.049]], "Se": [[5.346, 0.865, 5.135], [12.812, 0.304, 14.14], [14.016, 7.196, 2.464], [7.741, 3.45, 11.656], [3.384, 0.214, 9.363], [1.398, 1.047, 1.38], [9.126, 9.415, 14.216], [12.498, 1.237, 3.293], [2.442, 12.825, 6.312], [3.64, 10.384, 12.459], [11.627, 11.553, 9.299], [9.674, 12.049, 8.084], [8.797, 11.685, 4.745], [14.119, 1.754, 11.004], [4.048, 7.31, 8.209], [11.05, 5.128, 2.934], [2.677, 8.951, 5.016], [11.794, 9.276, 1.961], [1.774, 0.245, 3.593], [4.957, 14.364, 1.204], [1.488, 6.099, 2.632], [13.444, 12.312, 5.742], [11.07, 14.143, 2.72], [5.194, 0.309, 11.902], [8.751, 11.933, 2.407], [7.531, 3.584, 2.812], [5.264, 3.014, 14.366], [3.758, 3.776, 3.497], [13.882, 3.782, 0.42]], "Te": [[12.753, 3.616, 9.923], [0.669, 9.25, 10.012], [1.452, 2.828, 12.075], [1.214, 10.39, 0.439], [6.227, 7.617, 13.891], [13.733, 5.985, 11.606], [12.603, 4.091, 7.088], [7.319, 8.709, 10.737], [8.741, 4.442, 6.504], [11.971, 10.183, 5.598], [9.332, 7.248, 6.983], [2.919, 8.18, 2.606], [12.632, 12.991, 1.028], [14.567, 5.253, 5.665], [6.296, 6.575, 9.206], [3.076, 2.711, 9.912], [1.051, 6.489, 9.781], [11.063, 7.215, 9.24], [2.232, 13.548, 12.784], [5.628, 12.103, 0.289], [3.91, 7.705, 12.21], [4.165, 4.87, 5.83], [9.169, 6.68, 11.179], [0.031, 8.238, 13.112], [14.684, 12.003, 13.243], [5.024, 11.243, 10.524], [13.598, 8.287, 6.868]]}}, "run_times": ["melt and quench on a learned NEP in LAMMPS, and an anneal on PET-MAD-S 1.6, 6 runs (100 atoms): 1,084 to 1,123 s each on 4 vCPUs (AMD EPYC).", "r²SCAN+rVV10 relaxation in VASP, 6 runs (100 atoms): 555 to 2,523 s each on 16 vCPUs (AMD EPYC).", "r²SCAN response to a field in VASP, 3 runs (100 atoms): 1,223 to 3,492 s each on 16 vCPUs (AMD EPYC).", "r²SCAN+rVV10 force constants in VASP, 3 runs (100 atoms): 699 to 1,072 s each on 16 vCPUs (Intel Xeon).", "r²SCAN+rVV10 elastic constants in VASP, 6 runs (100 atoms): 680 to 2,375 s each on 16 vCPUs (AMD EPYC, Intel Xeon).", "HSE06 levels in VASP, 4 runs (100 atoms): 176 to 189 s each on 16 vCPUs (AMD EPYC).", "r²SCAN optical spectrum in VASP, 4 runs (100 atoms): 488 to 1,366 s each on 16 vCPUs (AMD EPYC, Intel Xeon).", "r²SCAN response to a field in VASP, with no result: 111 s on 16 vCPUs (AMD EPYC)."]}